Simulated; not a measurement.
{"formula": "K5NbO4Cl2", "space_group": "Amm2", "property": "relaxed structure and formation energy", "method": {"name": "r²SCAN", "program": "dft", "known_error": "On oxides and halides in our tests, it missed measured formation enthalpies by 0.07 eV per atom and volumes by 1% on average. Its competing phases and elements may have used any of our builds. Put on one zero, their energies agreed within 0.13 meV per atom in nine of ten, but about one magnetic run in fifty ended in another state."}, "notes": ["A learned potential took the relaxation's first steps, and DFT finished it. No distortion of lower symmetry was looked for, except any that an order of spins or orbitals brings, so the crystal may be unstable against one.", "The hull is built from a list of measured and predicted phases of these elements, in the same method. Most of those were relaxed by a learned potential and then loosely by DFT, which in a few left the potential's cell as it was.", "In our tests the cohesive energies of 22 transition metals missed by 0.4 eV per atom on average, and a compound carries its elements' errors in proportion.", "A label such as K1 counts that element's sites, in the structure's order.", "The formation energy is relative to bcc K, bcc Nb, O₂ molecules and Cl₂ molecules.", "Our list of phases has no other structure of this formula, so none was compared.", "In a wide-gap oxide of Ti, V, Nb, Ta, Mo or W, the gap in r²SCAN is typically 0 to 15% below the measured edge of absorption, by our tests."], "values": {"formation_energy_eV_per_atom": -2.293, "energy_above_hull_meV_per_atom": 49, "cohesive_energy_eV_per_atom": 4.35, "band_gap_eV": 4.58, "gap_is_direct": false, "least_direct_gap_eV": 4.62, "density_g_per_cm3": 2.53, "volume_Å3_per_atom": 23.13, "magnetic_order": "none", "dimensions_of_bonding": 3, "is_polar": true, "nearest_neighbours_Å": {"Nb–O": 1.86, "K–O": 2.67, "K–Cl": 3.0}, "neighbours": {"K1": "2 O at 2.72 Å (160° apart) and 4 Cl (2 at 3.01 and 2 at 3.27 Å)", "K2": "4 O (3 at 2.67 to 2.86 and 1 at 3.48 Å), 2 Cl at 3.00 and 3.13 Å and 4 K (1 at 3.47, 2 at 3.57 and 1 at 3.67 Å)", "Nb": "4 O (2 at 1.86 and 2 at 1.87 Å) [NbO₄ tetrahedron]", "O1": "1 Nb at 1.86 Å and 5 K (1 at 2.72, 2 at 2.78 and 2 at 3.48 Å)", "O2": "1 Nb at 1.87 Å and 4 K (2 at 2.67 and 2 at 2.86 Å)", "Cl": "6 K at 3.00 to 3.27 Å"}, "shortest_distances_of_other_pairs_Å": {"K–Nb": 3.69}, "lowest_mixture_of_other_formulas": [{"formula": "K3NbO4", "space_group": "P-1", "share_of_atoms": 0.667, "formation_energy_eV_per_atom": -2.393, "structure_is_by_analogy": true}, {"formula": "KCl", "space_group": "Fm-3m", "share_of_atoms": 0.333, "formation_energy_eV_per_atom": -2.238, "structure_is_from": "the Materials Project"}], "energy_above_that_mixture_meV_per_atom": 49}, "structure": {"cell": {"a": 8.321, "b": 10.19, "c": 6.548}, "sites": [["K", "2a", 0, 0, 0], ["K", "8f", 0.2916, 0.1802, 0.3867], ["Nb", "2b", 0.5, 0, 0.8998], ["O", "4c", 0.3216, 0, 0.0703], ["O", "4e", 0.5, 0.1479, 0.7312], ["Cl", "4d", 0, 0.195, 0.6548]], "relaxed_in": "r²SCAN", "before_relaxation": {"source": "a calculated one from the Alexandria database", "space_group": "Amm2", "cell": {"a": 8.393, "b": 10.459, "c": 6.666}, "sites": [["K", "2a", 0, 0, 0], ["K", "8f", 0.2902, 0.1813, 0.3963], ["Nb", "2b", 0.5, 0, 0.9134], ["O", "4c", 0.3209, 0, 0.0859], ["O", "4e", 0.5, 0.1467, 0.7472], ["Cl", "4d", 0, 0.1967, 0.6641]]}}, "notes_on_the_results": {"notes": ["No moments survive from a start with parallel spins.", "The band gap is indirect, from the zone-boundary point k = (0, 1, 0) to Γ. The least direct gap lies at Γ. Here k is in the reciprocal axes of the conventional cell."]}, "run_times": {"relaxation_and_ground_state": ["The learned potential PET-MAD, first guess at the structure, which DFT may not use (12 atoms): 12 s on 4 vCPUs (AMD EPYC).", "r²SCAN single point, 2 runs (12 atoms): 22 s (144 k-points) and 33 s (45 k-points, spin-polarised) on 4 vCPUs (Intel Xeon).", "r²SCAN relaxation (12 atoms, 45 k-points, 4 steps): 40 s on 4 vCPUs (Intel Xeon).", "r²SCAN single point with band energies, 2 runs (12 atoms, 45 k-points): 13 s (bands at 8 k-points) and 25 s (bands at 53 k-points) on 4 vCPUs (Intel Xeon).", "Together these used 9.7 vCPU-minutes."]}}